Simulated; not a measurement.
{"molecule": "OsOF4", "what": "How tetrafluorooxoosmium ionises, takes up an electron and breaks into ions, in the gas", "formula": "F4OOs", "about": "Each species is calculated as one molecule in vacuum, in its lowest form found. Molecules are chosen to fill series, and some have never been made.", "series": ["The ions of MOF4, in the gas", "The ions of OsOFₙ, in the gas", "Ions by the loss of O from MOF4, in the gas", "Ions by the loss of O from OsOFₙ, in the gas", "Ions by the loss of F from MOF4, in the gas", "Ions by the loss of F from OsOFₙ, in the gas"], "method": {"program": "PySCF 2.15.1, with density fitting. Our own code converges most of its orbitals, by direct minimisation, moves the atoms, and does some of its sums in a faster order.", "structures": "Relaxed in ωB97X-D3(BJ) and def2-TZVP (def2-SVP on C and H past 12 atoms), with core potentials beyond Kr, and with diffuse s and p functions for an anion. Differences of its forces gave the harmonic vibrations. Hirshfeld's charges and spins rest on spherical, spin-restricted Hartree–Fock atoms in their ground configurations, with fractional fillings.", "search": "A neutral's shapes, conformers and spins were searched with the learned potential OrbMol-v2, and then with DFT. Each ion was relaxed in its likely spins, first in def2-SVP, from the neutral's structure, from forms that the potential proposed and, with up to 8 atoms, from stretched and bent ones. It's the lowest form that any start reached, even if its bonds changed. Other isomers weren't searched for, and may lie lower.", "energies": "Differences of single points on those structures, with all electrons and scalar relativity (X2C), in x2c-TZVPPall with diffuse s, p and d functions (on H, x2c-TZVPall with a diffuse s). Each electronic state is the lowest found in ωB97X-D3(BJ), and the other methods start from it. Open shells are unrestricted, and so is a singlet where that was found to lower it. The main method is ωB97M-V, whose VV10 term is added after convergence, and B2GP-PLYP is a double hybrid. Each species has the spin that is lowest in ωB97M-V, unless all three other functionals put another lower. PBE0, and r²SCAN more so, tend to spread a hole or an extra electron too widely, which makes such ions too stable. An anion counts only if it holds its electron, in ωB97M-V and at its own structure, since the energy of one that doesn't depends on the basis.", "CCSD(T)": "On BHandHLYP's determinant of the same state, in x2c-QZVPPall with diffuse s to f functions (on H, x2c-TZVPPall with diffuse s and p). The empty orbitals are cut to the natural ones with fillings over about 10⁻⁴, and MP2 adds the rest. The valence is correlated, with the outer core of groups 1 to 12 and the filled d shell of groups 13 and 14. It isn't extrapolated to a complete basis.", "shared_terms": "Every method's value includes the same spin–orbit shift, from two-component X2C with Boettger's screening, in a split-valence basis, with 30% exact and 70% non-collinear Slater exchange, whose spin part is scaled where a transition metal's spin would otherwise change. In tests that scaling itself lowered a state by up to 0.14 eV (2% of an ionisation energy), and which states had it isn't recorded. The shift can also miss much of a degenerate level's lowering, which matters most in small radicals of heavy metals. Adiabatic values and thresholds are for 0 K, with the same unscaled zero-point energies. Vertical ones have none. An affinity is positive where the anion lies below the neutral."}, "checks_against_measurements": ["On 24 measured vertical ionisation energies of transition metals' compounds (d⁰ and d¹⁰ halides and oxides, metallocenes and two carbonyls), ωB97M-V is off by a mean of 0.22 eV (2.3%), which passes the limit of 5% that was set beforehand, as do its trends. It had no case like this one, so this counts as unchecked.", "On 23 measured adiabatic ionisation energies of transition metals' compounds (small oxides, carbonyls, Cp compounds and three monofluorides), ωB97M-V is off by a mean of 0.22 eV (2.9%), which passes the limit of 5% that was set beforehand, as do its trends. It had no case like this one, so this counts as unchecked.", "On 36 measured adiabatic electron affinities of transition metals' compounds (mostly oxides and carbonyls, with only two halides), ωB97M-V is off by a mean of 0.20 eV (9.8%), which passes the limit of 12% that was set beforehand, as do its trends. It had no case like this one, so this counts as unchecked.", "On 14 measured vertical detachment energies (two thirds of them of metal halides' closed-shell anions), ωB97M-V is off by a mean of 0.13 eV (2.7%), but that is too few to judge. It gave no value for 1 more. Its mean signed error is -2.0%, and its largest is 0.22 eV. Its differences between related molecules are 17% off, and 5 of the 5 that are clearly not zero have the right sign. The other methods' mean errors are PBE0-D3(BJ) 11.1% on 14, r²SCAN-D4 15.0% on 14, B2GP-PLYP-D3(BJ) 5.4% on 14, CCSD(T) 1.2% on 14.", "On 16 measured thresholds of dissociative ionisation (of halomethanes, three hydrides and three carbonyls), ωB97M-V is off by a mean of 0.25 eV (2.1%), which passes the limit of 3% that was set beforehand, as do its trends. It had no case like this one, so this counts as unchecked.", "Vertical affinities and the other thresholds have no check of their own."], "check_of_the_search": "120 of these molecules, of up to 25 atoms, were drawn at random and calculated again from other starts, with twice the search. Of 63 main-group ones, 59 kept their ionisation energies and adiabatic affinity within 0.05 eV (about 0.5% of an ionisation energy), and in 1 a value changed by over 0.2 eV or only one search found the ion. Of 57 with a transition metal, 54 kept their ionisation energies and adiabatic affinity within 0.05 eV (about 0.5% of an ionisation energy), and in none a value changed by over 0.2 eV or only one search found the ion.", "check_in_a_second_code": "Psi4 1.11 repeated ωB97M-V's single points for 56 small molecules drawn at random, from its own first guess and with no search for the electronic state. Of 99 adiabatic ionisation energies and affinities, 88 agree within 0.02 eV (about 0.2% of an ionisation energy, or 1% of an affinity), and 9 differ by over 0.1 eV. In 8 of those Psi4's total energies are the higher, as they would be if it stopped in a higher state. The median difference is 0.3 meV. ", "doubts": ["Some of these results are doubtful; see the notes after them."], "ionisation": {"vertical_ionisation_energy": {"eV": {"ωB97M-V": 11.53, "PBE0-D3(BJ)": 11.23, "r²SCAN-D4": 10.69, "B2GP-PLYP-D3(BJ)": 11.12, "CCSD(T)": 11.31}, "agreement": "They agree on its sign, and span 0.84 eV (7% of ωB97M-V's).", "of_which_eV": {"spin–orbit": 0.1}}, "adiabatic_ionisation_energy": {"eV": {"ωB97M-V": 11.2, "PBE0-D3(BJ)": 10.89, "r²SCAN-D4": 10.46, "B2GP-PLYP-D3(BJ)": 10.87, "CCSD(T)": 11.07}, "agreement": "They agree on its sign, and span 0.74 eV (7% of ωB97M-V's).", "of_which_eV": {"zero-point": 0.02, "spin–orbit": 0.07}}, "the_ion's_relaxation_from_the_neutral's_structure_in_ωB97M-V_eV": -0.34, "the_orbital_that_is_emptied_in_ωB97M-V": {"percent_on": {"Os 5d": 64, "F 2p": 34}, "rms_radius_Å": 1.4, "without_that_electron_it_is_a": "doublet"}}, "attachment": {"vertical_electron_affinity": {"eV": {"ωB97M-V": 2.67, "PBE0-D3(BJ)": 2.5, "r²SCAN-D4": 2.14, "B2GP-PLYP-D3(BJ)": 2.32, "CCSD(T)": 2.47}, "agreement": "They agree on its sign, and span 0.53 eV (20% of ωB97M-V's).", "of_which_eV": {"spin–orbit": 0.27}}, "adiabatic_electron_affinity": {"eV": {"ωB97M-V": 3.48, "PBE0-D3(BJ)": 3.28, "r²SCAN-D4": 3.01, "B2GP-PLYP-D3(BJ)": 3.26, "CCSD(T)": 3.4}, "agreement": "They agree on its sign, and span 0.47 eV (14% of ωB97M-V's).", "of_which_eV": {"zero-point": 0.05, "spin–orbit": 0.08}}, "anion's_vertical_detachment_energy": {"eV": {"ωB97M-V": 4.17, "PBE0-D3(BJ)": 3.94, "r²SCAN-D4": 3.49, "B2GP-PLYP-D3(BJ)": 3.66, "CCSD(T)": 3.88}, "agreement": "They agree on its sign, and span 0.68 eV (16% of ωB97M-V's).", "of_which_eV": {"spin–orbit": 0.01}}, "the_ion's_relaxation_from_the_neutral's_structure_in_ωB97M-V_eV": -0.95, "the_extra_electron's_orbital_in_the_relaxed_anion_in_ωB97M-V": {"percent_on": {"Os 5d": 55, "O 2p": 28, "F 2p": 14}, "rms_radius_Å": 1.4, "without_that_electron_it_is_a": "singlet"}}, "breaking": {"a_threshold_is": "The least energy that an electron has to bring, for two parts at rest in their lowest forms. An ion can appear later than that, since no barrier or rate of breaking is calculated, and attachment happens only at the molecule's resonances, which aren't calculated either. A negative threshold means that the step gives out energy. To break a bond into neutrals or an ion pair, an electron usually has to excite the molecule first, which can take several eV more than the energy given. Only the breaks that are listed were calculated, and another, such as one within a ligand or the loss of H2 or HX, may need less.", "breaks": [{"parts": [{"species": "OsF4", "name": "osmium tetrafluoride", "spins": {"OsF4": "quintet", "OsF4⁺": "quartet", "OsF4⁻": "quartet"}, "in_ωB97M-V_eV": {"adiabatic ionisation energy": 11.33, "adiabatic electron affinity": 4.09}}, {"species": "O", "name": "oxygen atom", "spins": {"O": "triplet", "O⁺": "quartet", "O⁻": "doublet"}, "in_ωB97M-V_eV": {"adiabatic ionisation energy": 13.79, "adiabatic electron affinity": 1.47}}], "thresholds": [{"bond dissociation energy at 0 K": "OsOF4 → OsF4 + O", "eV": {"ωB97M-V": 4.57, "PBE0-D3(BJ)": 4.59, "r²SCAN-D4": 5.13, "B2GP-PLYP-D3(BJ)": 5.09, "CCSD(T)": 4.74}, "agreement": "They agree on its sign, and span 0.56 eV (12% of ωB97M-V's).", "of_which_eV": {"zero-point": -0.13, "spin–orbit": 0.01}}, {"dissociative ionisation": "e⁻ + OsOF4 → OsF4⁺ + O + 2 e⁻", "eV": {"ωB97M-V": 15.89, "PBE0-D3(BJ)": 15.72, "r²SCAN-D4": 15.88, "B2GP-PLYP-D3(BJ)": 16.22, "CCSD(T)": 16.11}, "agreement": "They agree on its sign, and span 0.50 eV (3% of ωB97M-V's).", "of_which_eV": {"zero-point": -0.1, "spin–orbit": -0.01}, "dissociation_energy_of_OsOF4⁺_into_these_in_ωB97M-V_eV": 4.7}, {"dissociative ionisation": "e⁻ + OsOF4 → OsF4 + O⁺ + 2 e⁻", "eV": {"ωB97M-V": 18.35, "PBE0-D3(BJ)": 18.42, "r²SCAN-D4": 18.82, "B2GP-PLYP-D3(BJ)": 18.73, "CCSD(T)": 18.25}, "agreement": "They agree on its sign, and span 0.57 eV (3% of ωB97M-V's).", "of_which_eV": {"zero-point": -0.13, "spin–orbit": 0.01}, "dissociation_energy_of_OsOF4⁺_into_these_in_ωB97M-V_eV": 7.16}, {"dissociative attachment": "e⁻ + OsOF4 → OsF4⁻ + O", "eV": {"ωB97M-V": 0.48, "PBE0-D3(BJ)": 0.77, "r²SCAN-D4": 1.38, "B2GP-PLYP-D3(BJ)": 1.07, "CCSD(T)": 0.7}, "agreement": "They agree on its sign, and span 0.90 eV (187% of ωB97M-V's).", "of_which_eV": {"zero-point": -0.15, "spin–orbit": 0.08}, "dissociation_energy_of_OsOF4⁻_into_these_in_ωB97M-V_eV": 3.96}, {"dissociative attachment": "e⁻ + OsOF4 → OsF4 + O⁻", "eV": {"ωB97M-V": 3.1, "PBE0-D3(BJ)": 3.22, "r²SCAN-D4": 3.64, "B2GP-PLYP-D3(BJ)": 3.71, "CCSD(T)": 3.35}, "agreement": "They agree on its sign, and span 0.61 eV (20% of ωB97M-V's).", "of_which_eV": {"zero-point": -0.13, "spin–orbit": 0.01}, "dissociation_energy_of_OsOF4⁻_into_these_in_ωB97M-V_eV": 6.58}, {"ion pair": "e⁻ + OsOF4 → OsF4⁻ + O⁺ + e⁻", "eV": {"ωB97M-V": 14.26, "PBE0-D3(BJ)": 14.6, "r²SCAN-D4": 15.06, "B2GP-PLYP-D3(BJ)": 14.71, "CCSD(T)": 14.2}, "agreement": "They agree on its sign, and span 0.86 eV (6% of ωB97M-V's).", "of_which_eV": {"zero-point": -0.15, "spin–orbit": 0.08}}]}, {"parts": [{"species": "OsOF3", "name": "trifluorooxoosmium", "spins": {"OsOF3": "doublet", "OsOF3⁺": "triplet", "OsOF3⁻": "singlet"}, "in_ωB97M-V_eV": {"adiabatic ionisation energy": 10.66, "adiabatic electron affinity": 3.52}}, {"species": "F", "name": "fluorine atom", "spins": {"F": "doublet", "F⁺": "triplet", "F⁻": "singlet"}, "in_ωB97M-V_eV": {"adiabatic ionisation energy": 17.43, "adiabatic electron affinity": 3.34}}], "thresholds": [{"bond dissociation energy at 0 K": "OsOF4 → OsOF3 + F", "eV": {"ωB97M-V": 3.65, "PBE0-D3(BJ)": 3.65, "r²SCAN-D4": 3.83, "B2GP-PLYP-D3(BJ)": 3.74, "CCSD(T)": 3.61}, "agreement": "They agree on its sign, and span 0.22 eV (6% of ωB97M-V's).", "of_which_eV": {"zero-point": -0.09, "spin–orbit": -0.02}}, {"dissociative ionisation": "e⁻ + OsOF4 → OsOF3⁺ + F + 2 e⁻", "eV": {"ωB97M-V": 14.32, "PBE0-D3(BJ)": 14.12, "r²SCAN-D4": 14.16, "B2GP-PLYP-D3(BJ)": 14.22, "CCSD(T)": 14.31}, "agreement": "They agree on its sign, and span 0.20 eV (1% of ωB97M-V's).", "of_which_eV": {"zero-point": -0.08, "spin–orbit": 0.0}, "dissociation_energy_of_OsOF4⁺_into_these_in_ωB97M-V_eV": 3.12}, {"dissociative ionisation": "e⁻ + OsOF4 → OsOF3 + F⁺ + 2 e⁻", "eV": {"ωB97M-V": 21.08, "PBE0-D3(BJ)": 21.08, "r²SCAN-D4": 21.35, "B2GP-PLYP-D3(BJ)": 21.11, "CCSD(T)": 20.94}, "agreement": "They agree on its sign, and span 0.41 eV (2% of ωB97M-V's).", "of_which_eV": {"zero-point": -0.09, "spin–orbit": -0.02}, "dissociation_energy_of_OsOF4⁺_into_these_in_ωB97M-V_eV": 9.88}, {"dissociative attachment": "e⁻ + OsOF4 → OsOF3⁻ + F", "eV": {"ωB97M-V": 0.13, "PBE0-D3(BJ)": 0.36, "r²SCAN-D4": 0.81, "B2GP-PLYP-D3(BJ)": 0.26, "CCSD(T)": 0.04}, "agreement": "They leave its sign open, as one is within 0.05 eV of zero, and span 0.77 eV (592% of ωB97M-V's).", "of_which_eV": {"zero-point": -0.13, "spin–orbit": -0.02}, "dissociation_energy_of_OsOF4⁻_into_these_in_ωB97M-V_eV": 3.61}, {"dissociative attachment": "e⁻ + OsOF4 → OsOF3 + F⁻", "eV": {"ωB97M-V": 0.32, "PBE0-D3(BJ)": 0.43, "r²SCAN-D4": 0.54, "B2GP-PLYP-D3(BJ)": 0.39, "CCSD(T)": 0.27}, "agreement": "They agree on its sign, and span 0.27 eV (84% of ωB97M-V's).", "of_which_eV": {"zero-point": -0.09, "spin–orbit": -0.01}, "dissociation_energy_of_OsOF4⁻_into_these_in_ωB97M-V_eV": 3.8}, {"ion pair": "e⁻ + OsOF4 → OsOF3⁺ + F⁻ + e⁻", "eV": {"ωB97M-V": 10.98, "PBE0-D3(BJ)": 10.9, "r²SCAN-D4": 10.87, "B2GP-PLYP-D3(BJ)": 10.87, "CCSD(T)": 10.97}, "agreement": "They agree on its sign, and span 0.11 eV (1% of ωB97M-V's).", "of_which_eV": {"zero-point": -0.08, "spin–orbit": 0.0}}]}], "notes": ["In ωB97M-V the lowest dissociative ionisation here is e⁻ + OsOF4 → OsOF3⁺ + F + 2 e⁻, at 14.32 eV. It's the lowest in the other methods too.", "In ωB97M-V the lowest dissociative attachment here is e⁻ + OsOF4 → OsOF3⁻ + F, at 0.13 eV. Another is lower in r²SCAN-D4."]}, "structures": [{"species": "OsOF4", "spin": "singlet", "spins_relaxed": ["singlet", "triplet"], "electronic_energies_of_other_low_spins_over_this_one_eV": {"triplet": {"ωB97M-V": 0.53, "PBE0-D3(BJ)": 0.4, "r²SCAN-D4": 0.32, "B2GP-PLYP-D3(BJ)": 0.5}}, "starts_relaxed": {"by the learned potential": 22, "by DFT": 10}, "in_ωB97X-D3(BJ)": {"parts": [{"part": "Os", "count": 1, "Hirshfeld_charge_e": 0.86}, {"part": "O", "count": 1, "distances_Å": {"Os–O": 1.621}, "Hirshfeld_charge_e": -0.11}, {"part": "F", "count": 4, "distances_Å": {"Os–F": 1.857}, "Hirshfeld_charge_e": -0.19}], "angles_degrees": {"F–Os–F": [83, 139], "F–Os–O": [111]}, "zero_point_energy_eV": 0.359, "harmonic_wavenumbers_cm⁻¹": "91 245 248 249 298 338 338 666 708 709 724 1184", "atoms_Å": "Os 0.000 0.000 0.000; O -0.985 -1.281 0.127; F -0.703 1.458 0.911; F 1.496 -0.427 -1.014; F -0.434 1.016 -1.492; F 1.232 0.017 1.389"}}, {"species": "OsOF4⁺", "spin": "doublet", "⟨S²⟩_in_ωB97M-V": 0.76, "starts_relaxed": {"by the learned potential": 22, "by DFT": 9}, "in_ωB97X-D3(BJ)": {"parts": [{"part": "Os", "count": 1, "Hirshfeld_charge_e": 1.17, "Hirshfeld_spin": 0.7}, {"part": "O", "count": 1, "distances_Å": {"Os–O": 1.615}, "Hirshfeld_charge_e": 0.04, "Hirshfeld_spin": -0.06}, {"part": "F", "count": 4, "distances_Å": {"Os–F": 1.802}, "Hirshfeld_charge_e": -0.05, "Hirshfeld_spin": 0.09}], "angles_degrees": {"F–Os–F": [85, 145], "F–Os–O": [107]}, "zero_point_energy_eV": 0.384, "harmonic_wavenumbers_cm⁻¹": "101 261 272 274 324 325 350 719 788 789 797 1202", "atoms_Å": "Os 0.000 0.000 0.000; O -1.081 -0.894 0.800; F 0.451 1.383 1.064; F 0.274 -0.788 -1.597; F -0.917 1.233 -0.942; F 1.635 -0.638 0.412"}}, {"species": "OsOF4⁻", "spin": "doublet", "⟨S²⟩_in_ωB97M-V": 0.75, "spins_relaxed": ["doublet", "quartet"], "electronic_energies_of_other_low_spins_over_this_one_eV": {"quartet": {"ωB97M-V": 0.23, "PBE0-D3(BJ)": 0.08, "r²SCAN-D4": 0.01, "B2GP-PLYP-D3(BJ)": 0.18}}, "starts_relaxed": {"by the learned potential": 44, "by DFT": 19}, "in_ωB97X-D3(BJ)": {"parts": [{"part": "Os", "count": 1, "Hirshfeld_charge_e": 0.57, "Hirshfeld_spin": 0.64}, {"part": "O", "count": 1, "distances_Å": {"Os–O": 1.683}, "Hirshfeld_charge_e": -0.3, "Hirshfeld_spin": 0.27}, {"part": "F", "count": 2, "distances_Å": {"Os–F": 1.971}, "Hirshfeld_charge_e": -0.37, "Hirshfeld_spin": 0.04}, {"part": "F", "count": 2, "distances_Å": {"Os–F": 1.884}, "Hirshfeld_charge_e": -0.26, "Hirshfeld_spin": 0.0}], "angles_degrees": {"F–Os–F": [87, 127, 168], "F–Os–O": [96, 116]}, "zero_point_energy_eV": 0.306, "harmonic_wavenumbers_cm⁻¹": "141 179 200 202 219 259 268 545 558 646 650 1060", "atoms_Å": "Os 0.000 0.000 0.000; O -1.174 -1.195 -0.158; F -1.089 1.204 1.119; F 1.370 -0.918 -1.081; F -0.004 1.352 -1.312; F 1.168 -0.169 1.469"}}], "notes_on_the_results": {"doubts": ["CCSD(T) is unsure, since its triples move it by 0.97 eV for e⁻ + OsOF4 → OsF4⁻ + O⁺ + e⁻ (and over 0.6 eV for 4 more thresholds).", "The methods disagree on the spin of OsF4: the triplet is lower in r²SCAN-D4, by up to 0.07 eV. The relaxed OsF4 is taken as the quintet in every method.", "The methods disagree on the spin of OsF4⁺: the doublet is lower in ωB97M-V, by up to 0.08 eV. The relaxed OsF4⁺ is taken as the quartet in every method."]}, "run_times": ["search over shapes, conformers and spins, with the learned potential OrbMol-v2, 3 runs (5 to 6 atoms): 18 to 25 s each on 4 vCPUs (AMD EPYC).", "ωB97X-D3(BJ) relaxations of a neutral species, with its vibrations, and its single points in four functionals and with spin–orbit coupling, and its ions at that structure, its Hartree–Fock orbitals and its dipole in small fields, in PySCF (6 atoms): 1,477 s on 8 vCPUs (AMD EPYC).", "CCSD(T) in a quadruple-zeta basis, in PySCF, 6 runs (6 atoms): 620 to 3,563 s each on 32 vCPUs (AMD EPYC, Intel Xeon).", "search over the ions' shapes, conformers and spins, with the learned potential OrbMol-v2, 3 runs (5 to 6 atoms): 23 to 55 s each on 4 vCPUs (AMD EPYC).", "ωB97X-D3(BJ) relaxations of a cation, with its vibrations, and its single points in four functionals and with spin–orbit coupling, in PySCF (6 atoms): 916 s on 8 vCPUs (AMD EPYC).", "ωB97X-D3(BJ) relaxations of an anion, with its vibrations, and its single points in four functionals and with spin–orbit coupling, in PySCF (6 atoms): 1,626 s on 8 vCPUs (AMD EPYC).", "ωB97X-D3(BJ) relaxations of a neutral species, with its vibrations, and its single points in four functionals and with spin–orbit coupling, and its ions at that structure, its Hartree–Fock orbitals and its dipole in small fields, in PySCF, 4 runs (1 to 5 atoms): 14 to 2,096 s each on 4 vCPUs (AMD EPYC).", "CCSD(T) in a quadruple-zeta basis, in PySCF, 12 runs (5 atoms): 267 to 1,532 s each on 16 vCPUs (AMD EPYC, Intel Xeon).", "ωB97X-D3(BJ) relaxations of a cation, with its vibrations, and its single points in four functionals and with spin–orbit coupling, in PySCF, 4 runs (1 to 5 atoms): 7 to 1,715 s each on 4 vCPUs (AMD EPYC).", "ωB97X-D3(BJ) relaxations of an anion, with its vibrations, and its single points in four functionals and with spin–orbit coupling, in PySCF, 4 runs (1 to 5 atoms): 10 to 1,807 s each on 4 vCPUs (AMD EPYC).", "CCSD(T) in a quadruple-zeta basis, in PySCF, 6 runs (1 atoms): 5 to 10 s each on 4 vCPUs (AMD EPYC).", "a repeat of two charges' ωB97M-V single points, for the orbital between them, in PySCF (6 atoms): 63 s on 8 vCPUs (AMD EPYC)."]}